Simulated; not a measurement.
{"formula": "Pb2ZrTiO6", "space_group": "I4mm", "property": "Bader charges", "method": {"name": "r²SCAN, with Bader's analysis of the density", "program": "our DFT code", "known_error": "In our tests on over 100 crystals, our DFT code's and VASP's mean charges of an element differed by 0.01 e in the median, and by about 0.3 e at most, in perchlorates, where our DFT code's match a calculation with all the electrons."}, "notes": ["Sites are numbered by element in the order of the structure's list, and are given only where an element's atoms differ by 0.05 e or more.", "A Bader charge is not an oxidation state: in a salt it's usually smaller, and in an alloy it also counts how the atoms share the space.", "Our own script averages the atoms' charges, and gives any maximum of the density on a bond between two like atoms of a non-metal or metalloid to those atoms.", "The values leave out spin–orbit coupling.", "The remaining notes are on the crystal's structure and ground state.", "The gap in r²SCAN is typically 20 to 30% too narrow, by our tests."], "caution": "The crystal's structure or ground state is in some doubt; see the notes after the results.", "values": {"mean_charges_e": {"Pb": 1.41, "Zr": 2.62, "Ti": 2.34, "O": -1.29}, "charges_of_unlike_sites_e": {"O1": -1.3, "O2": -1.24, "O3": -1.31}, "mean_basin_volumes_Å3": {"Pb": 20.3, "Zr": 10.1, "Ti": 7.0, "O": 13.0}}, "structure": {"cell": {"a": 5.679, "c": 8.428}, "sites": [["Pb", "4b", 0, 0.5, 0], ["Zr", "2a", 0, 0, 0.2235], ["Ti", "2a", 0, 0, 0.7208], ["O", "2a", 0, 0, 0.4527], ["O", "2a", 0, 0, 0.9351], ["O", "8c", 0.2427, 0.2427, 0.6829]], "relaxed_in": "r²SCAN", "starting_structure": "an ordered model of a disordered alloy, made by putting other elements into a structure from the Materials Project or the Crystallography Open Database and relaxing it with the learned potential PET-OMat"}, "ground_state": {"method": "r²SCAN", "program": "our DFT code", "energy_above_hull_meV_per_atom": 31, "magnetic_order": "none"}, "notes_on_the_results": {"notes": ["The remaining notes are on the crystal's structure and ground state.", "Another structure of this formula, one from the Materials Project in space group P4mm, lies 10 meV per atom below the crystal."]}, "run_times": {"this_property": ["Our DFT code, r²SCAN single point with Bader charges (10 atoms, 7×7×7 k-mesh): 13 s on 4 vCPUs (AMD EPYC)."]}}